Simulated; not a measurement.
{"formula": "Ba6PdP2", "space_group": "C2/m", "property": "plasma frequency and Fermi velocity", "method": {"name": "r²SCAN+rVV10", "program": "The DFT code and BoltzTraP2 26.3.1", "known_error": "In our tests on 28 metals, its plasma frequencies missed the measured ones by 13% in the median and were mostly too high, most of all in the magnets Fe and FeSn, at 1.7 and 2.6 times the measured."}, "notes": ["BoltzTraP2 interpolated the bands from 1102 irreducible k-points. The sums over the Fermi surface are at 300 K, without spin–orbit coupling. The plasma frequency is Drude's, unscreened. All electrons are taken to have one mean free path λ, which isn't calculated. Correlations that make electrons heavier are left out.", "These are the figures of the magnetic order that is given, and can change much with that order."], "values": {"plasma_frequency_eV": 0.82, "rms_fermi_velocity_1e5_m_per_s": 2.02, "resistivity_times_mean_free_path_1e-16_ohm_m2": 157, "lowest_plasma_frequency_eV": 0.41, "highest_plasma_frequency_eV": 0.97, "resistivity_times_mean_free_path_along_best_axis_1e-16_ohm_m2": 108, "resistivity_times_mean_free_path_along_worst_axis_1e-16_ohm_m2": 511}, "structure": {"cell": {"a": 20.62, "b": 4.628, "c": 9.292, "beta": 104.58}, "sites": [["Ba", "4i", 0.1585, 0, 0.0976], ["Ba", "4i", 0.1746, 0, 0.5732], ["Ba", "4i", 0.4908, 0, 0.7576], ["Pd", "2a", 0, 0, 0], ["P", "4i", 0.3339, 0, 0.666]], "relaxed_in": "r²SCAN+rVV10", "starting_structure": "a calculated one from the Alexandria database"}, "ground_state": {"method": "r²SCAN+rVV10", "program": "dft", "energy_above_hull_meV_per_atom": 37, "magnetic_order": "antiferromagnetic"}, "notes_on_the_results": {"notes": ["The plasma frequency is 0.97 eV at 17° from c, 0.96 along b and 0.41 at 17° from the normal to the bc plane, with a root mean square of 0.82. On their own k-mesh, these sums have 0.30 states per eV and atom at the Fermi level.", "The resistivity times λ is 108 × 10⁻¹⁶ Ω m² along b, 127 at 14° from c and 511 at 14° from the normal to the bc plane, with a harmonic mean of 157.", "The remaining notes are on the crystal's structure and ground state.", "Each spin is spread over several atoms or lies between them. The spin density's absolute value adds up to 1.77 μB per formula unit, and the moments within atomic spheres, without their signs, to 0.07. The state that counts as parallel spins has a net moment of 1.00 μB per formula unit, though part of that state's own spin density is opposed, so that its absolute value adds up to 1.96. DFT often gives a metal weak moments that the real one lacks, so this one's may not be real."]}, "run_times": {"this_property": ["r²SCAN+rVV10 single point with band energies (9 atoms, 240 k-points, bands at 58 k-points, spin-polarised): 3.6 min on 4 vCPUs (Intel Xeon).", "r²SCAN+rVV10 single point with band energies, 6 runs (9 atoms, 240 k-points, spin-polarised): from 97 s (bands at 144 k-points) to 4.2 min (bands at 320 k-points) on 16 vCPUs (Intel Xeon), summing to 17 min.", "BoltzTraP2, band interpolation and Boltzmann transport, 4 runs (9 atoms, 8 bands): from 4 s (384 irreducible k-points) to 7 s (1,102 irreducible k-points) on 4 vCPUs (AMD EPYC), summing to 25 s.", "Together these used 4.8 vCPU-hours."]}}